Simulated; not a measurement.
{"formula": "CdGaAsS", "space_group": "R3m", "property": "point defect", "of": {"defect": "As vacancy"}, "method": {"name": "r²SCAN supercell at one k-point, searched from several starting structures in PBEsol, corrected for its size, and set against HSE06's band edges", "program": "VASP 6.6.1, with our DFT code for the band edges and the permittivity, and pydefect 0.10.1 for the correction", "known_error": "Seven anion vacancies' levels were 0.6 eV from measured ones on average; formation energies were 0.5 eV off for Schottky and Frenkel pairs, nearly all in halides, and a like calculation of neutral oxygen vacancies was 0.8 eV off."}, "notes": ["Charges from +3 to −3 were calculated, in a supercell of 48 atoms whose images lie 10.8 Å apart. There, at one mean-value k-point, away from Γ, VASP relaxed 20 defect structures with PBEsol, and then, with r²SCAN, the best at each charge that the defect held. A relaxation stops, often at its first step in the second functional, once it is predicted to gain under 4 meV more in the first or 8 meV in the second, and that gain is counted. One that runs out of steps may have up to 50 meV left. The size correction (after Kumagai and Oba) uses a static permittivity of 11.3 to 11.7 by axis."], "caution": "Some of these results are doubtful; see the notes after them.", "structure": {"cell": {"a": 4.05, "c": 20.212}, "sites": [["Cd", "3a", 0, 0, 0], ["Ga", "3a", 0, 0, 0.4996], ["As", "3a", 0, 0, 0.8709], ["S", "3a", 0, 0, 0.3844]], "relaxed_in": "r²SCAN", "starting_structure": "a calculated one, made by putting other elements into a structure from the Materials Project or the Crystallography Open Database and relaxing it with the learned potential PET-OMat"}, "values": {"host_band_gap_eV": 1.39, "stable_charges": [3, 1, 0, -1], "further_charges_may_be_stable": true, "transition_levels": [{"charges": "+3/+1", "above_valence_band_eV": 0.39, "below_conduction_band_eV": 1.0}, {"charges": "+1/0", "above_valence_band_eV": 0.91, "below_conduction_band_eV": 0.48}, {"charges": "0/-1", "above_valence_band_eV": 1.18, "below_conduction_band_eV": 0.21}], "formation_energy_with_fermi_level_at_valence_band_top_eV": {"+3": 1.03, "+2": 1.75, "+1": 1.8, "0": 2.71, "-1": 3.89, "-2": 5.47, "-3": 6.7}, "formation_energy_with_fermi_level_in_mid_gap_eV": 2.5, "growth_for_these_energies": {"favours_the_defect": "most", "chemical_potentials_from_elements_at_0_K_eV": {"As": -0.91}, "in_equilibrium_with": ["the phases into which the crystal would decompose, in its place", "elemental Ga", "solid GaAs from the Materials Project"]}, "opposite_growth": {"chemical_potentials_from_elements_at_0_K_eV": {"As": 0.0}, "in_equilibrium_with": ["the phases into which the crystal would decompose, in its place", "elemental As"], "adds_to_formation_energy_eV": 0.91}, "unpaired_electrons": {"+3": 0, "+1": 0, "0": 1, "-1": 0}, "capture_of_a_carrier": {"charge_before": 2, "captures": "hole", "zero_phonon_line_eV": 0.72, "relaxation_energy_eV": 0.79, "mean_phonon_energy_meV": 14, "huang_rhys_factor": 57.2, "classical_barrier_to_nonradiative_capture_eV": 0.0, "emission_peak_if_radiative_eV": null, "emission_width_at_300_K_eV": null}}, "ground_state": {"method": "r²SCAN", "program": "our DFT code", "energy_above_hull_meV_per_atom": 12, "magnetic_order": "none"}, "notes_on_the_results": {"notes": ["Aligned by the mean electrostatic potential, HSE06's valence-band top lies 0.21 eV below r²SCAN's, and its conduction-band bottom 0.20 eV above r²SCAN's, whose gap is 0.98 eV with the supercell's settings. Unless it is said below, a deep level stays put while those edges move, so its depth changes by that edge's shift.", "The level (+3/+1) takes more than one electron at once (negative U), and there the charge +2 lies 0.34 eV higher.", "At a charge of +3, its 3 nearest Ga (at first 2.46 Å away) move about 0.6 Å outwards, and its nearest Cd (at first 2.61 Å away) moves about 0.75 Å outwards. At a charge of +1, its 3 nearest Ga (at first 2.46 Å away) move by up to 0.5 Å outwards and 0.3 Å inwards, and its nearest Cd (at first 2.61 Å away) moves about 0.7 Å inwards. At a charge of 0, with one unpaired electron and 48% of the atoms' spin on two Ga, one Cd atom nearby moves 1.2 Å towards the site, and then has 3 S at 2.84 to 3.11 Å and 2 Ga at 2.92 Å. At a charge of −1, one Ga atom nearby moves 1.0 Å towards the site, and then has 1 S at 2.42 Å, 2 Ga at 2.75 Å and 2 As at 2.79 Å.", "At a charge of −3 it or the atoms near it can rearrange, but the best such structure that was found misses being stable by 0.02 eV where it comes nearest: one Ga atom nearby moves 2.4 Å, into the empty site, and then has 2 Ga at 2.43 Å and 1 Cd at 2.54 Å.", "These energies put the crystal 12 meV per atom above its competing phases of other formulas, which is within the functional's error, so it is taken as level with them, which narrows the chemical potentials' range or fixes them.", "At a charge of +2 the defect can capture a hole from the valence-band top, which frees 0.72 eV. The atoms then move, by 8.8 amu^½ Å in mass-weighted distance, and give 0.79 eV to phonons, which is more than that, so it gives off no light. Of that relaxation, 0.07 eV is the correction for the cell's size, mostly for the ions' polarisation beyond it. The motion and its forces are only those within the cell. By the forces that set off that motion, the phonons' mean energy is 14 meV, and so the Huang–Rhys factor is 57. The two states' parabolas cross 0.00 eV up, which is the classical barrier to capture without light. Any error in HSE06's gap passes into these energies. This capture is at the level (+3/+2), 0.72 eV above the valence-band top and 0.67 eV below the conduction-band bottom. That isn't among the levels above, since the state at a charge of +2 misses being stable by 0.34 eV where it comes nearest. In that state, with one unpaired electron and 42% of the atoms' spin on one Ga and one Cd, its 3 nearest Ga (at first 2.46 Å away) move by 0.2 to 0.5 Å outwards, and its nearest Cd (at first 2.61 Å away) moves about 0.05 Å outwards. Stiff modes rule the phonons' mean energy, so the Huang–Rhys factor is a lower bound. In our tests in GaN, this method's emission peaks were 0.15 to 0.9 eV too low.", "With the Fermi level at the valence-band top, S on As's site and a distant vacancy of S together cost 1.0 eV less, so there this vacancy may turn into such a pair.", "The size correction reaches 1.6 eV, so the energy at a charge of −3 is less sure. Only the nearest neighbours are listed, so longer bonds may be left out.", "The remaining notes are on the crystal's structure and ground state.", "At its size, the gap in r²SCAN is typically 20 to 40% too narrow, by our tests, and can be under half the real one."]}, "run_times": {"this_property": ["Our DFT code, r²SCAN single point (4 atoms, 108 k-points): 4 s on 4 vCPUs (AMD EPYC 9R45).", "Our DFT code, HSE06 single point with band energies (4 atoms, 196 k-points, bands at 2 k-points): 58 s on 16 vCPUs (Intel Xeon).", "Our DFT code, r²SCAN single point with band energies (4 atoms, 196 k-points, bands at 4 k-points): 4 s on 4 vCPUs (AMD EPYC).", "Our DFT code, r²SCAN DFPT Γ-point phonons, permittivity and Born charges with their ground state (4 atoms, 256 k-points, further k-points of its own for the field's response): 25 s on 16 vCPUs (AMD EPYC).", "pydefect, finite-size charge corrections, 25 runs: 1 to 2 s each on 4 vCPUs, summing to 26 s.", "Its runs, timed or not, include those on the perfect crystal, and any on an element, but not those behind its hull of competing phases."]}}